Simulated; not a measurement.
{"formula": "LuAl2", "space_group": "Fd-3m", "property": "relaxed structure and ground state", "method": {"name": "LAK", "program": "VASP 6.6.1", "in_general": "The crystal is relaxed with density functional theory in VASP, a plane-wave PAW code, using LAK, a meta-GGA functional, with spin. DFT starts from a learned potential's guess (PET-MAD or PET-OMat) where that lies near the starting structure, and from the starting structure too where the guess goes far. A few collinear magnetic orders are tried wherever a moment survives, and the relaxation keeps the starting symmetry unless such an order lowers it. All this is at 0 K, for perfectly ordered crystals, without zero-point energy, spin–orbit coupling, a Hubbard U or long-range dispersion forces. VASP gives the energies, forces and stresses, and our own optimiser moves the atoms and the cell, with the stress corrected for the finite cutoff."}, "values": {"volume_Å3_per_atom": 19.31, "density_g_per_cm3": 6.56, "formation_energy_eV_per_atom": -0.531, "band_gap_eV": 0.0, "magnetic_order": "none"}, "structure": {"origin_choice": 2, "cell": {"a": 7.739}, "sites": [["Lu", "8a", 0.125, 0.125, 0.125], ["Al", "16d", 0.5, 0.5, 0.5]], "relaxed_in": "LAK", "starting_structure": "a calculated one from the Materials Project", "before_relaxation": {"space_group": "Fd-3m", "origin_choice": 2, "cell": {"a": 7.712}, "sites": [["Lu", "8a", 0.125, 0.125, 0.125], ["Al", "16d", 0.5, 0.5, 0.5]]}}, "notes_on_the_results": {"notes": ["Relaxed LuAl₂: space group Fd-3m, 6 atoms in the primitive cell, 19.31 Å³ per atom, 6.56 g/cm³", "Neighbours: Lu has 12 Al at 3.21 Å and 4 Lu at 3.35 Å. Al has 6 Al at 2.74 Å and 6 Lu at 3.21 Å [icosahedron].", "Formation energy: −0.531 eV per atom, from hcp Lu (space group P6_3/mmc, ferromagnetic in LAK, unlike the real metal) and fcc Al (space group Fm-3m).", "Magnetism: no moments. No lower state came from starting with parallel spins.", "Band gap (LAK): none, so it is a metal. The density of states at the Fermi level, averaged over about 0.1 eV, is 0.54 per eV per atom."]}, "run_times": {"this_calculation": ["VASP, LAK single point, 4 runs (6 atoms): from 67 s (6×6×6 k-mesh, light settings) to 3.0 min (6×6×6 k-mesh, spin-polarised, light settings) on 4 vCPUs (AMD EPYC), summing to 7.5 min.", "The learned potential PET-OMat, finite-difference Hessian to precondition DFT's relaxation (6 atoms): 10 s on 4 vCPUs (Intel Xeon).", "VASP, LAK relaxation (6 atoms, 6×6×6 k-mesh, 3 steps): 5.3 min on 4 vCPUs (AMD EPYC).", "VASP, LAK single point with band energies (6 atoms, 7×7×7 k-mesh, bands at 45 k-points): 3.9 min on 4 vCPUs (AMD EPYC).", "Together these used 67 vCPU-minutes."]}}